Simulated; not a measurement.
{"formula": "Li4GeS4", "space_group": "Pnma", "property": "relaxed structure and ground state", "method": {"name": "PBEsol", "program": "VASP 6.6.1", "in_general": "The crystal is relaxed with density functional theory in VASP, a plane-wave PAW code, using PBEsol, a GGA functional, with spin. DFT starts from a learned potential's guess (PET-MAD or PET-OMat) where that lies near the starting structure, and from the starting structure too where the guess goes far. A few collinear magnetic orders are tried wherever a moment survives, and the relaxation keeps the starting symmetry unless such an order lowers it. All this is at 0 K, for perfectly ordered crystals, without zero-point energy, spin–orbit coupling, a Hubbard U or long-range dispersion forces. VASP gives the energies, forces and stresses, and our own optimiser moves the atoms and the cell, with the stress corrected for the finite cutoff."}, "structure": {"cell": {"a": 14.036, "b": 7.705, "c": 6.081}, "sites": [["Li", "4a", 0, 0, 0], ["Li", "4c", 0.0869, 0.25, 0.3717], ["Li", "8d", 0.1773, 0.5002, 0.8108], ["Ge", "4c", 0.4112, 0.25, 0.8528], ["S", "4c", 0.0623, 0.25, 0.7714], ["S", "4c", 0.4153, 0.25, 0.2171], ["S", "8d", 0.1566, 0.5124, 0.2193]], "relaxed_in": "PBEsol", "starting_structure": "a measured one from the Crystallography Open Database", "before_relaxation": {"space_group": "Pnma", "cell": {"a": 14.034, "b": 7.755, "c": 6.15}, "sites": [["Li", "4a", 0, 0, 0], ["Li", "4c", 0.0873, 0.25, 0.3685], ["Li", "8d", 0.1768, 0.5027, 0.8003], ["Ge", "4c", 0.4108, 0.25, 0.8506], ["S", "4c", 0.061, 0.25, 0.7685], ["S", "4c", 0.4129, 0.25, 0.2034], ["S", "8d", 0.1572, 0.5149, 0.2242]]}}, "values": {"volume_Å3_per_atom": 18.27, "density_g_per_cm3": 2.31, "formation_energy_eV_per_atom": -1.077, "band_gap_eV": 2.38, "least_direct_gap_eV": 2.45, "magnetic_order": "none"}, "measured": ["Measured at an unlisted temperature: a = 14.034 Å, b = 7.755 Å and c = 6.150 Å (Solid State Ionics 154, 789, 2002; COD 1531922). The relaxed volume is 1.8% smaller. In the measured cell, the relaxed fractional coordinates put every atom within 0.10 Å of its measured place."], "notes_on_the_results": {"notes": ["Relaxed Li₄GeS₄: space group Pnma, 36 atoms in the primitive cell, 18.27 Å³ per atom, 2.31 g/cm³", "Neighbours: Li1 has 6 S (2 at 2.53, 2 at 2.57 and 2 at 2.84 Å) and 2 Li at 2.74 Å [LiS₆ octahedron, uneven bonds, angles 86 to 94°]. Li2 and Li3 have 4 S at 2.39 to 2.53 Å [LiS₄, with angles of 93 to 125°]. Ge has 4 S (3 at 2.22 and 1 at 2.25 Å) [GeS₄ tetrahedron]. S1 has 1 Ge at 2.25 Å and 5 Li (1 at 2.46 and 4 at 2.53 Å). S2 has 1 Ge at 2.22 Å and 5 Li (2 at 2.39, 1 at 2.47 and 2 at 2.84 Å). S3 has 1 Ge at 2.22 Å and 4 Li at 2.40 to 2.57 Å. The shortest Li–Ge distance is 2.98 Å.", "Formation energy: −1.077 eV per atom, from bcc Li (space group Im-3m), Ge (space group Fd-3m) and orthorhombic S₈ (space group Fddd).", "Magnetism: no moments survive from a start with parallel spins.", "Band gap (PBEsol): 2.38 eV, indirect, from Γ to a point near k = (0, 0, 0.33). The least direct gap is 2.45 eV, at Γ. Here k is in the reciprocal axes of the conventional cell."]}, "run_times": {"this_calculation": ["The learned potential PET-MAD, first guess at the structure, which DFT may not use (36 atoms): 14 s on 4 vCPUs (Intel Xeon).", "VASP, PBEsol single point, 2 runs (36 atoms): 2.3 min (8 k-points, spin-polarised, light settings) and 9.4 min (36 k-points) on 32 vCPUs (AMD EPYC).", "The learned potential PET-OMat, finite-difference Hessian to precondition DFT's relaxation (36 atoms): 8 s on 4 vCPUs (Intel Xeon).", "VASP, PBEsol relaxation (36 atoms, 8 k-points, 4 steps): 4.1 min on 32 vCPUs (AMD EPYC).", "VASP, PBEsol single point with band energies (36 atoms, 18 k-points, bands at 62 k-points): 56 min on 32 vCPUs (AMD EPYC).", "Together these used 38 vCPU-hours."]}}